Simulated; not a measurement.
{"formula": "KNb5O13", "space_group": "Pbcm", "property": "Bader charges", "method": {"name": "r²SCAN, with Bader's analysis of the density", "program": "our DFT code", "known_error": "In our tests on over 100 crystals, our DFT code's and VASP's mean charges of an element differed by 0.01 e in the median, and by about 0.3 e at most, in perchlorates, where our DFT code's match a calculation with all the electrons."}, "notes": ["Sites are numbered by element in the order of the structure's list, and are given only where an element's atoms differ by 0.05 e or more.", "A Bader charge is not an oxidation state: in a salt it's usually smaller, and in an alloy it also counts how the atoms share the space.", "Our own script averages the atoms' charges, and gives any maximum of the density on a bond between two like atoms of a non-metal or metalloid to those atoms.", "The remaining notes are on the crystal's structure and ground state.", "The gap in r²SCAN is typically 20 to 30% too narrow, by our tests."], "values": {"mean_charges_e": {"K": 0.9, "Nb": 2.89, "O": -1.18}, "charges_of_unlike_sites_e": {"Nb1": 2.84, "Nb2": 2.89, "Nb3": 2.92, "O1": -1.18, "O2": -1.16, "O3": -1.16, "O4": -1.23, "O5": -1.23, "O6": -1.17, "O7": -1.13}, "mean_basin_volumes_Å3": {"K": 20.3, "Nb": 9.2, "O": 14.4}}, "structure": {"cell": {"a": 5.693, "b": 10.778, "c": 16.814}, "sites": [["K", "4d", 0.2106, 0.1744, 0.25], ["Nb", "4c", 0.324, 0.25, 0], ["Nb", "8e", 0.1671, 0.5653, 0.0766], ["Nb", "8e", 0.3411, 0.6325, 0.6369], ["O", "4d", 0.368, 0.8455, 0.25], ["O", "8e", 0.091, 0.5168, 0.6363], ["O", "8e", 0.1284, 0.7181, 0.1268], ["O", "8e", 0.1286, 0.107, 0.504], ["O", "8e", 0.3571, 0.6232, 0.5125], ["O", "8e", 0.406, 0.2474, 0.11], ["O", "8e", 0.4076, 0.0047, 0.6364]], "relaxed_in": "r²SCAN", "starting_structure": "a measured one from the Crystallography Open Database"}, "ground_state": {"method": "r²SCAN", "program": "our DFT code", "energy_above_hull_meV_per_atom": 0, "magnetic_order": "none"}, "notes_on_the_results": {"notes": ["The basins leave out 2% of the cell, where the density is under 0.001 electrons per bohr³."]}, "run_times": {"this_property": ["Our DFT code, r²SCAN single point with Bader charges (76 atoms, 48 k-points): 49 s on 16 vCPUs (AMD EPYC)."]}}